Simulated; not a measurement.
{"formula": "Ta4Nb5Ru", "space_group": "P4/mmm", "property": "electric field gradients and quadrupole couplings", "method": {"name": "r²SCAN", "program": "dft", "known_error": "In our tests on 74 crystals, 83 quadrupole couplings of various elements lay typically 10% from the measured ones, and within 25% four times in five, though small ones can be far off."}, "notes": ["Spin–orbit coupling is left out, which can move the gradients at and beside Ta. In our tests it moved some heavy elements' by next to nothing, and Bi's in Bi₂Se₃ by over half."], "caution": "Some of these results are doubtful; see the notes after them.", "values": {"sites": null}, "structure": {"cell": {"a": 3.258, "c": 16.524}, "sites": [["Ta", "2g", 0, 0, 0.1019], ["Ta", "2g", 0, 0, 0.3039], ["Nb", "1c", 0.5, 0.5, 0], ["Nb", "2h", 0.5, 0.5, 0.2044], ["Nb", "2h", 0.5, 0.5, 0.4057], ["Ru", "1b", 0, 0, 0.5]], "relaxed_in": "r²SCAN", "starting_structure": "a calculated one from the Alexandria database"}, "ground_state": {"method": "r²SCAN", "program": "dft", "energy_above_hull_meV_per_atom": 60, "magnetic_order": "none"}, "notes_on_the_results": {"notes": ["The gradients are for atoms at rest. Vzz is the tensor's principal value of largest size, in 10²¹ V/m², and η its asymmetry. C_Q is the size of eQVzz/h, for ⁹³Nb, which has spin 9/2 and Q = −320 mb (Stone, IAEA, INDC(NDS)-0833, 2021). A site's number counts its element's sites in the structure's order. None is given as a value, since a gradient at Nb didn't settle.", "The gradient at Nb1 didn't settle, since its Vzz of about +0.62 changes by 0.16 on a coarser mesh of k-points.", "At Nb2, Vzz = +0.93 along c and η = 0, so ⁹³Nb has C_Q = 7.22 MHz and its highest NQR line at 1.20 MHz. A coarser mesh of k-points changes it by 9%.", "At Nb3, Vzz = −0.69 along c and η = 0, so ⁹³Nb has C_Q = 5.35 MHz and its highest NQR line at 0.892 MHz.", "By Löwdin's projections, Nb2's d orbitals hold 4.44 electrons, and dxy + dx²−y² − (dxz + dyz)/2 − dz² is +0.03, with z along the axis of Vzz; Nb3's d orbitals hold 4.23 electrons, and dxy + dx²−y² − (dxz + dyz)/2 − dz² is −0.03, with z along the axis of Vzz. These counts move charge from anions to cations, so they compare only between sites with like neighbours, and to about 0.03 electron. A positive imbalance makes Vzz more positive, but uneven p orbitals, which aren't counted, often outweigh it.", "Vzz at other sites: Ta1 +1.63, Ta2 +10.1, Ru −7.34.", "At another element's site that isn't called unsure, a coarser mesh of k-points may change the gradient by up to a quarter, or by 0.04 × 10²¹ V/m² where it is small."]}, "run_times": {"this_property": ["r²SCAN single point with electric field gradients, 2 runs (10 atoms): 10 s (1,176 k-points) and 13 s (2,352 k-points) on 16 vCPUs (AMD EPYC).", "r²SCAN single point (10 atoms, 484 k-points): 33 s on 4 vCPUs (AMD EPYC).", "Together these used 8.3 vCPU-minutes."]}}